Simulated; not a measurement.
{"formula": "Ga4SnS7", "space_group": "Pc", "property": "an insulator's optical gap, which is its quasiparticle gap less the exciton's binding", "method": {"name": "G₀W₀ with the Wannier–Mott model, starting from the crystal as relaxed in r²SCAN", "program": "dft", "as_run": ["Optical gap by G₀W₀, with the Wannier–Mott model in place of the Bethe–Salpeter equation, in the DFT code, from r²SCAN's states on its structure from r²SCAN. Spin–orbit coupling, phonons and the ions' screening are left out."], "by_quantity": ["optical gap: G₀W₀ and the Wannier–Mott model, for the lowest exciton, which may be dark or indirect; estimated for the indirect exciton, with the direct one at 3.80 eV, and with the binding by the Wannier–Mott model"], "in_general": "The lowest singlet exciton's binding energy is taken off G₀W₀'s gap from r²SCAN, which copper can make 1 eV too low. Spin–orbit coupling, phonons and the ions' screening are left out. The result missed 45 measured optical gaps above 3 eV by 0.4 eV on average, against HSE06's 0.8. It was 0.3 eV too high in d⁰ and f⁰ oxides under 5 eV, probably partly because our basis is incomplete, and averaged 0.3 too low above 5 eV. The DFT code calculates the quasiparticle levels and solves the equation. Our own scripts extrapolate both in k-points and basis, subtract the binding from the gap, and use the Wannier–Mott formula for an exciton that is too wide.", "caveats": ["No parameter was fitted to measurement, but r²SCAN is G₀W₀'s usual start here because it came nearest to measured gaps in tests, which may have included this crystal."]}, "notes": ["Optical gap by G₀W₀, with the Wannier–Mott model in place of the Bethe–Salpeter equation, in the DFT code, from r²SCAN's states on its structure from r²SCAN. Spin–orbit coupling, phonons and the ions' screening are left out."], "caution": "Some of these results are doubtful; see the notes after them.", "values": {"optical_gap_by_G₀W₀_and_the_Wannier–Mott_model_in_eV": "3.6 (estimated for the indirect exciton, with the direct one at 3.80 eV, and with the binding by the Wannier–Mott model)", "energy_of_the_lowest_direct_exciton_by_G₀W₀_and_the_Wannier–Mott_model_in_eV": 3.8, "excess_of_the_least_direct_gap_over_the_band_gap_by_G₀W₀_before_the_exciton_in_eV": 0.21, "binding_energy_of_the_exciton_that_the_optical_gap_counts_in_eV": "0.15 (by the Wannier–Mott model)", "band_gap_by_G₀W₀_before_the_exciton_in_eV": 3.75, "is_found_to_have_a_dark_or_weak_lowest_exciton_with_no_bright_line_within_0.4_eV_(counted_as_no_if_its_brightness_isn't_calculated)": false}, "structure": {"cell": {"a": 7.31, "b": 6.42, "c": 12.515, "beta": 106.36}, "sites": [["Ga", "2a", 0, 0.0605, 0], ["Ga", "2a", 0.2491, 0.4251, 0.508], ["Ga", "2a", 0.3703, 0.2469, 0.2424], ["Ga", "2a", 0.5044, 0.0726, 0.0022], ["Sn", "2a", 0.8489, 0.3677, 0.1984], ["S", "2a", 0.0916, 0.0642, 0.1915], ["S", "2a", 0.2163, 0.2435, 0.9294], ["S", "2a", 0.3629, 0.4198, 0.6924], ["S", "2a", 0.4771, 0.2628, 0.4367], ["S", "2a", 0.6029, 0.0608, 0.1935], ["S", "2a", 0.7325, 0.2586, 0.9565], ["S", "2a", 0.9626, 0.2702, 0.4358]], "relaxed_in": "r²SCAN", "starting_structure": "a measured one from the Crystallography Open Database"}, "notes_on_the_results": {"notes": ["Band gap by G₀W₀: 3.75 eV, indirect, from the zone-boundary point k = (0.5, 0, 0) to Γ. The least direct gap is 3.95 eV, at Γ. Here k is in the reciprocal axes of the conventional cell.", "The exciton is too wide for the equation's k-meshes, so its binding there isn't settled. The Wannier–Mott model stands in, with r²SCAN's masses and an electronic permittivity of 5.56 by perturbation theory. It gives a binding energy of 0.15 eV. The exciton's brightness isn't calculated.", "Optical gap: 3.60 eV, with a numerical error of about 0.09 eV. That is an estimate of the indirect exciton's energy. Only the direct exciton is calculated, which lies at 3.80 eV, and the indirect one is taken to be bound as strongly. Light makes an indirect exciton only with a phonon, so absorption begins weakly.", "Spin–orbit coupling changes r²SCAN's gap by under 0.02 eV, which isn't included."], "on_the_method": {"caveats": ["The exciton is too wide for the equation's k-meshes, so its binding there isn't settled. The Wannier–Mott model stands in, with r²SCAN's masses and an electronic permittivity of 5.56 by perturbation theory. It gives a binding energy of 0.15 eV.", "Optical gap: 3.60 eV, with a numerical error of about 0.09 eV. That is an estimate of the indirect exciton's energy."], "uncertainty_of_the_calculation": {"optical gap": "0.09 eV"}}}, "run_times": {"this_calculation": ["G₀W₀@r²SCAN quasiparticle energies with their ground state, 2 runs (24 atoms): 33 s (4 k-points, 1,388 bands, 100 eV screening cutoff) and 53 s (2 k-points, 2,860 bands, 165 eV screening cutoff) on 16 vCPUs (AMD EPYC).", "G₀W₀@r²SCAN quasiparticle energies with their ground state, 2 runs (24 atoms): 34 s (12 k-points, 1,388 bands, 100 eV screening cutoff) and 77 s (2 k-points, 5,512 bands, 260 eV screening cutoff) on 60 vCPUs (AMD EPYC).", "G₀W₀@r²SCAN quasiparticle energies with their ground state, 2 runs (24 atoms, 2 k-points): 30 s (1,388 bands, 100 eV screening cutoff) and 73 s (1,525 bands, 105 eV screening cutoff) on 4 vCPUs (AMD EPYC).", "r²SCAN single point with band energies (24 atoms, 24 k-points, bands at 4 k-points): 16 s on 4 vCPUs (AMD EPYC).", "r²SCAN single point with band energies, 2 runs (24 atoms, 72 k-points): 15 s (bands at 11 k-points) and 23 s (bands at 53 k-points) on 16 vCPUs (AMD EPYC).", "r²SCAN DFPT permittivity and Born charges with their ground state (24 atoms, 48 k-points, 96-point k-mesh for the field's response in a reduced basis): 4.9 min on 16 vCPUs (AMD EPYC).", "BSE@r²SCAN singlet and triplet excitons with their ground state and RPA screening, 4 runs (24 atoms, 14 valence and 10 conduction bands, 453 empty bands in the screening, 50 eV screening cutoff): from 93 s (12 k-points) to 9.6 min (36 k-points) on 16 vCPUs, summing to 18 min.", "r²SCAN+SOC single point with band energies (24 atoms, 24 k-points, with a search for the band edges over many further k-points): 36 s on 16 vCPUs (AMD EPYC).", "Together these used 8.7 vCPU-hours."]}}